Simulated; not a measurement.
{"formula": "Sc2AuIn", "space_group": "P4/mmm", "property": "relaxed structure and formation energy", "method": {"name": "r²SCAN", "program": "our DFT code", "known_error": "On alloys and other crystals with few anions or none in our tests, it missed measured formation enthalpies by 0.05 eV per atom and volumes by 1.5% on average. Its competing phases and elements may have used any of our builds. Put on one zero, their energies agreed within 0.13 meV per atom in nine of ten, but about one magnetic run in fifty ended in another state."}, "notes": ["A learned potential took the relaxation's first steps, and DFT finished it. No distortion of lower symmetry was looked for, except any that an order of spins or orbitals brings, so the crystal may be unstable against one.", "The values with spin–orbit coupling rest on a further run, with no atom moved. All the others leave it out. In our tests on six compounds, our DFT code and VASP differed by 0.01 eV per atom on average in the coupling's effect on the formation energy.", "The hull is built from a list of measured and predicted phases of these elements, in the same method. Most of those were relaxed by a learned potential and then loosely by DFT, which in a few left the potential's cell as it was.", "In our tests the cohesive energies of 22 transition metals missed by 0.4 eV per atom on average, and a compound carries its elements' errors in proportion.", "The states at the Fermi level are averaged over about 0.1 eV.", "The formation energy is relative to hcp Sc (ferromagnetic in r²SCAN, unlike the real metal; the moments lower that metal by about 40 meV per Sc atom), fcc Au and tetragonal In."], "caution": "Some of these results are doubtful; see the notes after them.", "values": {"formation_energy_eV_per_atom": -0.694, "energy_above_hull_meV_per_atom": 24, "cohesive_energy_eV_per_atom": 4.16, "band_gap_eV": 0.0, "states_at_fermi_level_per_eV_per_atom": 0.66, "unenhanced_sommerfeld_coefficient_mJ_per_K2_per_mol_of_atoms": 1.54, "density_g_per_cm3": 7.96, "volume_Å3_per_atom": 20.95, "magnetic_order": "none", "formation_energy_with_spin_orbit_eV_per_atom": -0.712, "band_gap_with_spin_orbit_eV": 0.0, "states_at_fermi_level_with_spin_orbit_per_eV_per_atom": 0.66, "dimensions_of_bonding": 3, "is_polar": false, "nearest_neighbours_Å": {"Sc–Au": 2.92, "Sc–In": 3.1}, "neighbours": {"Sc": "4 Au at 2.92 Å, 4 In at 3.10 Å and 5 Sc (1 at 3.33 and 4 at 3.40 Å)", "Au": "8 Sc at 2.92 Å and 4 Au at 3.40 Å", "In": "8 Sc at 3.10 Å and 4 In at 3.40 Å"}, "shortest_distances_of_other_pairs_Å": {"Au–In": 3.63}, "lowest_mixture_of_other_formulas": [{"formula": "Sc5Au2In4", "space_group": "Pbam", "share_of_atoms": 0.55, "formation_energy_eV_per_atom": -0.695, "structure_is_by_analogy": true}, {"formula": "Sc3Au2In", "space_group": "P-3m1", "share_of_atoms": 0.3, "formation_energy_eV_per_atom": -0.764, "structure_is_by_analogy": true}, {"formula": "Sc2Au", "space_group": "Pnma", "share_of_atoms": 0.15, "formation_energy_eV_per_atom": -0.715, "structure_is_from": "the Materials Project"}], "energy_above_that_mixture_meV_per_atom": 24}, "structure": {"cell": {"a": 3.399, "c": 7.253}, "sites": [["Sc", "2g", 0, 0, 0.2292], ["Au", "1c", 0.5, 0.5, 0], ["In", "1d", 0.5, 0.5, 0.5]], "relaxed_in": "r²SCAN", "before_relaxation": {"source": "a calculated one from the Alexandria database", "space_group": "P4/mmm", "cell": {"a": 3.424, "c": 7.258}, "sites": [["Sc", "2g", 0, 0, 0.2291], ["Au", "1c", 0.5, 0.5, 0], ["In", "1d", 0.5, 0.5, 0.5]]}}, "notes_on_the_results": {"notes": ["Learned potentials relaxed some other structures of this formula and put them higher, and DFT didn't calculate them, so one may still be lower. The nearest is in space group Fm-3m, and is estimated to lie about 25 meV per atom higher.", "The relaxed crystal is itself among the listed phases, one from Alexandria.", "No lower state came from starting with parallel or opposed spins. The first, coarse run had moments, which died in the relaxation."]}, "run_times": {"relaxation_and_ground_state": ["The learned potential PET-MAD, first guess at the structure, which DFT may not use (4 atoms): 9 s on 4 vCPUs (AMD EPYC).", "Our DFT code, r²SCAN single point, 11 runs: from 4 s (4 atoms, 400 k-points, light settings) to 25 s (8 atoms, 200 k-points, spin-polarised, light settings) on 4 vCPUs, summing to 1.8 min.", "Our DFT code, r²SCAN relaxation, 2 runs (4 atoms, 432 k-points, spin-polarised, 6 steps): 11 to 16 s each on 4 vCPUs (AMD EPYC).", "Our DFT code, r²SCAN relaxation (4 atoms, 2,560 k-points, 7 steps): 13 s on 16 vCPUs (AMD EPYC).", "Our DFT code, r²SCAN single point with band energies (4 atoms, 512 k-points, bands at 228 k-points): 9 s on 4 vCPUs (Intel Xeon 6975P-C).", "Our DFT code, r²SCAN single point with density of states (4 atoms, 1,600 k-points): 8 s on 4 vCPUs (AMD EPYC).", "Our DFT code, r²SCAN+SOC single point with density of states (4 atoms, 1,600 k-points): 22 s on 4 vCPUs (AMD EPYC).", "Together these used 16 vCPU-minutes."]}}